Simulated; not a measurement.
{"formula": "AgBi4F13", "space_group": "I-4", "property": "doping limits", "method": {"name": "r²SCAN supercells of the charged native defects, at one k-point, corrected for their size, and set against HSE06's band edges", "program": "VASP 6.6.1, with our DFT code for the band edges and the permittivity, and pydefect 0.10.1 for the correction", "known_error": "Where two crystals' limits differed by 0.75 eV or more, the one with the lower value had reached the higher measured carrier density in 26 of 26 p-type pairs, mostly against three oxides, and 36 of 47 n-type ones, and in wide gaps the limits can be too hopeful by 0.7 eV or more."}, "notes": ["The limits are from vacancies of Ag, Bi and F; interstitial Ag, Bi and F; the antisites F on Ag, F on Bi, Ag on F, Bi on F, Bi on Ag and Ag on Bi. Of the sites of F, only three were calculated. Net charges are in brackets, with any spin. With its electrons paired, each is taken at its usual charges, or, if it has none, at growing charges of both signs, up to one that is too great for it, and beyond 4 only as far as its ions' full charges lead. Unpaired electrons are tried where one of those states has a level for them. A listed state needn't be the defect's stable one anywhere in the gap, and at a high charge may include carriers that the host traps beside it. The supercell has 72 atoms, and its images lie 10.9 Å apart. There, at one mean-value k-point, away from Γ, VASP relaxed 112 defect structures with PBEsol, and then, with r²SCAN, each defect's best at each charge that it held. A relaxation stops, often at its first step in the second functional, once it is predicted to gain under 4 meV more in the first or 8 meV in the second, and that gain is counted. One that runs out of steps may have up to 50 meV left. The size correction (after Kumagai and Oba) uses a static permittivity of 20 to 36 by axis.", "A limit is the Fermi level at which the first of these native defects costs nothing, and says nothing of whether a dopant dissolves or is shallow. The growth may be as rich in F as the element is at 0 K, and isn't limited by the hot gas.", "The remaining notes are on the crystal's structure and ground state.", "r²SCAN puts Cu's and Ag's filled d levels too high, so such a compound's gap is typically 1 to 2 eV too narrow, and can close.", "With spin–orbit coupling a gap in r²SCAN is usually too narrow, so it needn't be nearer the real one than the gap without."], "values": {"host_band_gap_eV": 5.66, "p_type_limit_above_valence_band_eV": null, "n_type_limit_below_conduction_band_eV": null, "growth_for_these_limits": "the best for each doping", "are_only_lower_bounds": true}, "structure": {"cell": {"a": 9.093, "c": 6.043}, "sites": [["Ag", "2a", 0, 0, 0], ["Bi", "8g", 0.0618, 0.2976, 0.5095], ["F", "2c", 0, 0.5, 0.25], ["F", "8g", 0.0665, 0.3588, 0.8935], ["F", "8g", 0.0834, 0.8588, 0.6871], ["F", "8g", 0.1204, 0.7704, 0.2765]], "relaxed_in": "r²SCAN", "starting_structure": "a guess, made by putting other elements into another crystal's structure, and relaxing or resizing it with learned potentials"}, "ground_state": {"method": "r²SCAN", "program": "our DFT code", "energy_above_hull_meV_per_atom": 0, "magnetic_order": "none"}, "notes_on_the_results": {"notes": ["Aligned by the mean electrostatic potential, HSE06's valence-band top lies 1.07 eV below r²SCAN's, and its conduction-band bottom 0.41 eV above r²SCAN's, whose gap is 4.19 eV with the supercell's settings. These values leave out spin–orbit coupling, which narrows the ground state's gap by 0.84 eV. HSE06 can make a gap this wide too narrow, and both limits too hopeful. In our tests the limits were up to 0.7 eV too hopeful in main-group oxides and nitrides, and the gaps fell shortest in salts, while those of titanates and a tantalate were about right. The chemical potentials are bounded by the crystal's competing phases, calculated in our DFT code with r²SCAN at 0 K. Any lower form of its own formula is ignored.", "p-type limit: not settled, since a calculation gave no energy for interstitial F (+), which might pin first. The structures that did settle put it at 0.81 eV or more, counted from the valence-band top into the gap. With the Fermi level at that value, Bi on Ag (2+) costs nothing. This is with chemical potentials, counted from the elements at 0 K, of −1.05 eV for Ag, −6.05 eV for Bi and −1.47 eV for F, in equilibrium with solid BiF₃ from the Materials Project and solid AgF₂ from the Materials Project.", "In that growth, with the Fermi level at the valence-band top, the formation energies, in the order in which the donors would pin it, are −1.61 eV for Bi on Ag (2+), −0.33 eV for the F vacancy (+), −0.91 eV for interstitial Bi (3+), −0.55 eV for Ag on F (2+), −1.09 eV for Bi on F (4+), −0.22 eV for interstitial Ag (+), −0.40 eV for Ag on F (4+), 1.83 eV for Bi on F (3+, spin 1/2), 2.15 eV for interstitial Bi (2+, spin 1/2), 4.55 eV for Bi on F (2+), 2.87 eV for Ag on F (+, spin 1/2) and 8.11 eV for Bi on F (+, spin 1/2). Where a defect costs more at a greater charge, by these energies it never takes that charge with the Fermi level in the gap. For a lower form of Bi on F (4+) there is only a rough estimate from PBEsol, by which it would pin the Fermi level later. Bi on Ag (2+) has 8 F at 2.38 to 2.46 Å, where Ag had 8 F at 2.41 to 2.89 Å.", "n-type limit: not settled, since the atoms didn't settle around one form of F on Ag (2−) and one form of F on Bi (4−), which might pin first. The structures that did settle put it at 3.12 eV or more, counted from the conduction-band bottom into the gap. With the Fermi level at that value, Ag on Bi (2−) costs nothing. This is with chemical potentials, counted from the elements at 0 K, of −0.02 eV for Ag, −2.95 eV for Bi and −2.50 eV for F, in equilibrium with solid BiF₃ from the Materials Project and solid Ag₂F from the Materials Project.", "In that growth, with the Fermi level at the conduction-band bottom, the formation energies, in the order in which the acceptors would pin it, are −6.25 eV for Ag on Bi (2−), −8.91 eV for the Bi vacancy (3−), −2.95 eV for the Ag vacancy (−), −10.60 eV for F on Bi (4−), −2.46 eV for interstitial F (−), −4.78 eV for F on Ag (2−), −1.78 eV for Ag on Bi (−, spin 1/2), −3.37 eV for Ag on F (4−), −0.52 eV for the F vacancy (2−, spin 1/2), −0.52 eV for Ag on F (3−, spin 1/2), 0.29 eV for Bi on F (5−, spin 1/2), 0.42 eV for Ag on F (2−), 1.51 eV for Bi on F (4−), 0.54 eV for the F vacancy (−), 2.25 eV for Bi on F (3−, spin 1/2), 2.83 eV for Bi on F (2−), 2.67 eV for Ag on F (−, spin 1/2) and 5.09 eV for Bi on F (−, spin 1/2). For F on Ag (4−), Ag on F (5−) and a lower form of Bi on F (4−) there is only a rough estimate from PBEsol, by which each would pin the Fermi level later. Ag on Bi (2−) has 9 F at 2.40 to 2.71 Å, where Bi had 9 F at 2.22 to 2.67 Å.", "Interstitial Bi (5+), interstitial Bi (4+), F on Ag (2+), F on Ag (+), F on Bi (2+), F on Bi (+), Ag on F (3+), Bi on Ag (4+) and Bi on Ag (3+) are left out, since each doesn't hold that charge here, and takes electrons from the valence band or from distant atoms. F on Bi (2−) and F on Bi (3−) are left out, since each gave no energy, so a limit may in truth lie deeper in the gap. Whether a defect holds a charge was tested only in PBEsol or r²SCAN, so a state that is left out might be held with the Fermi level between r²SCAN's band edge and HSE06's. One of the runs for each of F on Ag (2+) and Ag on F (4+) gave no usable energy, so a cheaper form may have been missed."]}, "run_times": {"this_property": ["Our DFT code, r²SCAN single point (18 atoms, 45 k-points): 11 s on 4 vCPUs (AMD EPYC).", "Our DFT code, HSE06 single point with band energies (18 atoms, 3×3×3 k-mesh, bands at 3 k-points): 54 s on 16 vCPUs (AMD EPYC).", "Our DFT code, r²SCAN single point with band energies (18 atoms, 5×5×5 k-mesh, bands at 4 k-points): 29 s on 4 vCPUs (Intel Xeon).", "Our DFT code, r²SCAN DFPT Γ-point phonons, permittivity and Born charges with their ground state (18 atoms, 45 k-points, further k-points of its own for the field's response): 49 s on 16 vCPUs (AMD EPYC).", "pydefect, finite-size charge corrections, 134 runs: 1 to 3 s each on 4 vCPUs, summing to 4.9 min.", "Our DFT code, r²SCAN DFPT permittivity and Born charges with their ground state (18 atoms, 45 k-points, further k-points of its own for the field's response): 14 s on 16 vCPUs (AMD EPYC).", "Our DFT code, RPA@r²SCAN dielectric matrix at one q-point with its ground state (18 atoms, 3 k-points, 1,042 empty bands, 150 eV screening cutoff): 42 s on 16 vCPUs (Intel Xeon).", "Our DFT code, DD-RSH-CAM single point (18 atoms, 3×3×3 k-mesh): 60 s on 16 vCPUs (Intel Xeon).", "Our DFT code, DD-RSH-CAM's screened stand-in single point with band energies (18 atoms, 3×3×3 k-mesh, bands at 3 k-points): 85 s on 16 vCPUs (Intel Xeon).", "Its runs, timed or not, include those on the perfect crystal, and any on an element, but not those behind its hull of competing phases."]}}